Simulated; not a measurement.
{"formula": "Ba2LaBiO6", "space_group": "C2/m", "property": "point defect", "of": {"defect": "W on Bi's site"}, "method": {"name": "HSE06 supercell at one k-point, with the atoms held where r²SCAN left them after a search in PBEsol, and corrected for its size", "program": "VASP 6.6.1, with our DFT code for the band gap and the permittivities, and pydefect 0.10.1 for the correction", "known_error": "Twenty donors' levels were 0.13 eV from measured ones on average, but the eight deeper than 0.1 eV were 0.3 off and the worst 1.2."}, "notes": ["Charges from +1 to −1 were calculated, in a supercell of 60 atoms whose images lie 10.7 Å apart. There, at one mean-value k-point, away from Γ, VASP relaxed nine defect structures with PBEsol, and then, with r²SCAN, the best at each charge that the defect held. A relaxation stops, often at its first step in the second functional, once it is predicted to gain under 4 meV more in the first or 8 meV in the second, and that gain is counted. One that runs out of steps may have up to 50 meV left. The size correction (after Kumagai and Oba) uses a static permittivity of 19 to 29 by axis.", "Where W has a partly filled d or f shell, its levels are less sure, since its structures and spins are r²SCAN's, and a hybrid too can misplace such a shell.", "Only the nearest neighbours are listed, so longer bonds may be left out.", "In such a compound of Bi, HSE06's gap may be too wide as well as too narrow, and the levels' depths err with it.", "The remaining notes are on the crystal's structure and ground state.", "The gap in r²SCAN is typically 20 to 30% too narrow, by our tests."], "caution": "Some of these results are doubtful; see the notes after them.", "structure": {"cell": {"a": 10.715, "b": 6.205, "c": 6.27, "beta": 125.11}, "sites": [["Ba", "4i", 0.2475, 0, 0.739], ["La", "2a", 0, 0, 0], ["Bi", "2d", 0, 0.5, 0.5], ["O", "4i", 0.266, 0, 0.1887], ["O", "8j", 0.043, 0.2613, 0.3099]], "relaxed_in": "r²SCAN", "starting_structure": "a calculated one from the Materials Project"}, "values": {"host_band_gap_eV": 3.5, "stable_charges": null, "transition_levels": [{"charges": "+1/-1", "above_valence_band_eV": null, "below_conduction_band_eV": null}]}, "ground_state": {"method": "r²SCAN", "program": "our DFT code", "energy_above_hull_meV_per_atom": 0, "magnetic_order": "none"}, "notes_on_the_results": {"notes": ["VASP then ran HSE06 on two of the defect's structures and on the perfect cell, with the atoms held. Those are the states that were stable in r²SCAN or might become so, and the hybrid hasn't tested any other charge. The valence-band top is the perfect cell's highest level, moved by r²SCAN's step from its k-point to the true top, and the gap of 3.5 eV is HSE06's by our DFT code. These values leave out spin–orbit coupling, which narrows the ground state's gap by 0.03 eV.", "The study in r²SCAN has these doubts. At a charge of −1, but for the move of the conduction-band bottom to HSE06's, electrons are bound hardly more deeply than in the perfect crystal, if at all, and may lie on the host. So that charge isn't counted. Whether a charge more negative than 0 is stable isn't known, since that turns on an energy that this method can't give. The hybrid ran only on its structures, so a level beside a charge of −1 isn't settled here either.", "As the Fermi level rises through the gap, the defect's charge seems to go from +1 to −1. (+1/−1) isn't settled: at a charge of 0, the search for a trapped electron found only one that has at most a quarter of its orbital on any one atom, and whose depth this method can't give. Such a carrier can still be a small polaron that one atom shares with its neighbours. By r²SCAN or r²SCAN+rVV10, with the self-interaction taken out, most that we examined had over two thirds of their orbital on seven atoms. Whatever that state's energy, the charges +1 and −1 cross 2.89 eV above the valence-band top and 0.61 eV below the conduction-band bottom, so the donor level is at least that deep. The charge of −1 may not be stable at all, since the state at a charge of 0 may lie lower.", "Counting from the valence-band top, the study from r²SCAN's energies, in the same gap, has (+1/−1) unsettled at 2.98 eV. Not all of that study's levels are settled.", "At a charge of +1, it has 6 O at 1.95 Å, where Bi had 6 O at 2.11 Å. At a charge of −1, it has 6 O at 1.94 Å, where Bi had 6 O at 2.11 Å."]}, "run_times": {"this_property": ["Our DFT code, r²SCAN single point (10 atoms, 60 k-points): 8 s on 4 vCPUs (AMD EPYC).", "Our DFT code, HSE06 single point with band energies (10 atoms, 60 k-points, bands at 6 k-points): 86 s on 16 vCPUs (AMD EPYC).", "Our DFT code, r²SCAN single point with band energies (10 atoms, 5×5×5 k-mesh, bands at 4 k-points): 12 s on 4 vCPUs (AMD EPYC).", "Our DFT code, r²SCAN DFPT Γ-point phonons, permittivity and Born charges with their ground state (10 atoms, 96 k-points, further k-points of its own for the field's response): 30 s on 16 vCPUs (AMD EPYC).", "pydefect, finite-size charge corrections, 15 runs: 2 to 3 s each on 4 vCPUs, summing to 34 s.", "Its runs, timed or not, include those on the perfect crystal, and the semilocal search for the defect's structures."]}}